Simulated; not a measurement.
{"formula": "C12H13NO4S", "space_group": "P-1", "property": "effective masses", "method": {"name": "r²SCAN+rVV10 without spin–orbit coupling or phonons, as the bare bands' conductivity masses, averaged over each edge's carriers at 300 K", "program": "The DFT code and BoltzTraP2 26.3.1"}, "notes": ["A carrier's mass is the harmonic mean over directions.", "The distance to the next band is the least at one k-point, among the states within 0.1 eV of the edge.", "A density-of-states mass gives the effective density of states at 300 K, and can lie under the conductivity mass where a band isn't parabolic.", "Values are capped at 50 mₑ. A heavier mass is only rough, and the interpolation's noise can make it far too light.", "Coordinates of k are in the reciprocal axes of the conventional cell.", "The remaining notes are on the crystal's structure and ground state.", "In a crystal of molecules, the gap in r²SCAN+rVV10 was typically 35 to 45% narrower than by G₀W₀ in our tests."], "values": {"electron_mass_mₑ": 4.2, "electron_masses_by_direction_mₑ": {"at 21° from [110]": 3.7, "at 3° from [111]": 4.2, "at 19° from a": 4.9}, "electron_density_of_states_mass_mₑ": 3.5, "effective_density_of_conduction_states_at_300_K_per_cm3": 1.7e+20, "conduction_bottom_at": "zone-boundary point k = (0.5, 0, 0)", "distance_to_the_next_conduction_band_eV": 0.01, "hole_mass_mₑ": 5.5, "hole_masses_by_direction_mₑ": {"at 2° from [110]": 2.4, "at 21° from [1−10]": 9.3, "at 2° from the normal to the ab plane": "over 50"}, "hole_density_of_states_mass_mₑ": 5.4, "effective_density_of_valence_states_at_300_K_per_cm3": 3.2e+20, "valence_top_at": "zone-boundary point k = (0, 0.5, −0.5)", "distance_to_the_next_valence_band_eV": 0.01}, "structure": {"cell": {"a": 5.853, "b": 8.166, "c": 12.833, "alpha": 106.75, "beta": 92.16, "gamma": 105.6}, "sites": [["C", "2i", 0.0657, 0.2162, 0.1618], ["C", "2i", 0.1002, 0.164, 0.2539], ["C", "2i", 0.0951, 0.7091, 0.2716], ["C", "2i", 0.0922, 0.9341, 0.7081], ["C", "2i", 0.1299, 0.3747, 0.7857], ["C", "2i", 0.148, 0.3352, 0.5567], ["C", "2i", 0.1648, 0.8309, 0.8918], ["C", "2i", 0.205, 0.3726, 0.8972], ["C", "2i", 0.2935, 0.7896, 0.2162], ["C", "2i", 0.2762, 0.5035, 0.6475], ["C", "2i", 0.3226, 0.9818, 0.7623], ["C", "2i", 0.3586, 0.9289, 0.8544], ["H", "2i", 0.0643, 0.9754, 0.6369], ["H", "2i", 0.1061, 0.2505, 0.9126], ["H", "2i", 0.1315, 0.363, 0.479], ["H", "2i", 0.2165, 0.2933, 0.1327], ["H", "2i", 0.1763, 0.4861, 0.9597], ["H", "2i", 0.1958, 0.7904, 0.9631], ["H", "2i", 0.1762, 0.602, 0.663], ["H", "2i", 0.2784, 0.1968, 0.2958], ["H", "2i", 0.2343, 0.2299, 0.5487], ["H", "2i", 0.3957, 0.3858, 0.9039], ["H", "2i", 0.4529, 0.5608, 0.628], ["H", "2i", 0.4886, 0.96, 0.3631], ["H", "2i", 0.4629, 0.0366, 0.1042], ["O", "2i", 0.2435, 0.932, 0.4684], ["O", "2i", 0.2842, 0.6295, 0.435], ["O", "2i", 0.2852, 0.7358, 0.116], ["O", "2i", 0.3158, 0.4637, 0.7474], ["N", "2i", 0.485, 0.9222, 0.2803], ["S", "2i", 0.1454, 0.7409, 0.4122]], "relaxed_in": "r²SCAN+rVV10", "starting_structure": "a measured one from the Crystallography Open Database"}, "ground_state": {"method": "r²SCAN+rVV10", "program": "dft", "energy_above_hull_meV_per_atom": 230, "magnetic_order": "none"}, "notes_on_the_results": {"notes": ["Holes, whose edge lies at the zone-boundary point k = (0, 0.5, −0.5): 2.36 mₑ at 2° from [110], 9.28 at 21° from [1−10] and 58 at 2° from the normal to the ab plane, with a harmonic mean of 5.46. Their density-of-states mass, with all bands and valleys, is 5.44 mₑ. At the edge's own wavevector, the next band lies 0.09 eV lower. Among the states within 0.1 eV of the edge, that vertical distance falls to about 0.01 eV.", "The remaining notes are on the crystal's structure and ground state.", "Its volume ends 7% smaller than in the measured structure from which it began. The calculation leaves out thermal and zero-point expansion."], "on_the_method": {"known_error": "We have no test on crystals of molecules or on bands as narrow as its electrons' and holes', whose masses depend strongly on the functional, and whose real carriers often hop as small polarons."}}, "run_times": {"this_property": ["r²SCAN+rVV10 single point with band energies, 5 runs (62 atoms, 24 k-points): from 26 s (bands at 53 k-points) to 1.9 min (bands at 320 k-points) on 16 vCPUs (Intel Xeon), summing to 5.8 min.", "BoltzTraP2, band interpolation and Boltzmann transport (62 atoms, 5 bands, 361 irreducible k-points): 6 s on 4 vCPUs (AMD EPYC).", "Together these used 94 vCPU-minutes."]}}